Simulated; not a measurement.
{"formula": "C16H15BrCl3NO2", "space_group": "P-1", "property": "band gap", "method": {"name": "HSE06, without phonons or spin–orbit coupling, but for the values that name the coupling", "program": "dft", "known_error": ""}, "notes": ["Coordinates of k are in the reciprocal axes of the conventional cell."], "structure": {"cell": {"a": 7.332, "b": 9.922, "c": 12.193, "alpha": 76.22, "beta": 80.75, "gamma": 77.05}, "sites": [["C", "2i", 0.0485, 0.2763, 0.4113], ["C", "2i", 0.0858, 0.04, 0.3566], ["C", "2i", 0.0896, 0.9231, 0.6734], ["C", "2i", 0.1028, 0.6709, 0.6705], ["C", "2i", 0.1632, 0.1315, 0.4068], ["C", "2i", 0.2175, 0.5304, 0.6549], ["C", "2i", 0.2204, 0.7855, 0.6601], ["C", "2i", 0.2283, 0.3807, 0.8612], ["C", "2i", 0.2646, 0.408, 0.7424], ["C", "2i", 0.26, 0.6954, 0.1488], ["C", "2i", 0.2856, 0.2436, 0.9193], ["C", "2i", 0.2871, 0.4887, 0.5538], ["C", "2i", 0.3611, 0.7418, 0.747], ["C", "2i", 0.3603, 0.2958, 0.6879], ["C", "2i", 0.3781, 0.1325, 0.8657], ["C", "2i", 0.4175, 0.1586, 0.7482], ["H", "2i", 0.0191, 0.7311, 0.5011], ["H", "2i", 0.0316, 0.6569, 0.7575], ["H", "2i", 0.1433, 0.3507, 0.3983], ["H", "2i", 0.1458, 0.9967, 0.706], ["H", "2i", 0.1733, 0.9381, 0.3492], ["H", "2i", 0.1564, 0.4631, 0.906], ["H", "2i", 0.2901, 0.7226, 0.8337], ["H", "2i", 0.283, 0.5495, 0.4679], ["H", "2i", 0.3427, 0.9014, 0.5223], ["H", "2i", 0.4024, 0.7007, 0.1584], ["H", "2i", 0.4199, 0.0272, 0.9156], ["H", "2i", 0.4414, 0.8248, 0.7383], ["H", "2i", 0.453, 0.2973, 0.5141], ["H", "2i", 0.4591, 0.6452, 0.7338], ["H", "2i", 0.4885, 0.0741, 0.705], ["O", "2i", 0.314, 0.0898, 0.4481], ["O", "2i", 0.3186, 0.8049, 0.5469], ["N", "2i", 0.3715, 0.3488, 0.5733], ["Br", "2i", 0.235, 0.2014, 0.0811], ["Cl", "2i", 0.1219, 0.7019, 0.2819], ["Cl", "2i", 0.1746, 0.842, 0.0438], ["Cl", "2i", 0.2669, 0.5335, 0.1096]], "relaxed_in": "r²SCAN+rVV10", "starting_structure": "a measured one from the Crystallography Open Database"}, "values": {"band_gap_eV": 2.86, "gap_type": "indirect, but nearly direct", "valence_top_at": "zone-boundary point k = (0, 0.5, 0)", "conduction_bottom_at": "zone-boundary point k = (0.5, 0.5, 0.5)", "least_direct_gap_eV": 2.88, "least_direct_gap_at": "zone-boundary point k = (0.5, 0.5, 0)", "band_gap_with_spin_orbit_eV": 2.86}, "ground_state": {"method": "r²SCAN+rVV10", "program": "dft", "energy_above_hull_meV_per_atom": 257, "band_gap_eV": 2.02, "magnetic_order": "none"}, "notes_on_the_results": {"notes": ["Spin–orbit coupling doesn't change the gap in r²SCAN on this structure, and so is taken not to change HSE06's.", "The remaining notes are on the crystal's structure and ground state.", "Its volume ends 7% smaller than in the measured structure from which it began. The calculation leaves out thermal and zero-point expansion."]}, "run_times": {"this_property": ["HSE06 single point with band energies (76 atoms, 12 k-points, bands at 6 k-points): 40 s on 32 vCPUs (Intel Xeon).", "r²SCAN single point, 2 runs (76 atoms): 6 s (12 k-points) and 18 s (60 k-points) on 16 vCPUs (AMD EPYC).", "r²SCAN single point with band energies, 3 runs (76 atoms, 12 k-points): from 10 s (bands at 15 k-points) to 33 s (bands at 54 k-points) on 16 vCPUs, summing to 68 s.", "r²SCAN+SOC single point with band energies (76 atoms, 12 k-points, with a search for the band edges over many further k-points): 62 s on 16 vCPUs (Intel Xeon).", "Together these used 62 vCPU-minutes.", "Of these, the runs added for a study of the band edges with spin–orbit coupling (methods run: r²SCAN, r²SCAN+SOC) used 41 vCPU-minutes.", "A calculation may also rest on runs that weren't added for it."]}}